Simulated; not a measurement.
{"series": "Ions by the loss of CH3 from disilanes, in the gas", "what_changes": "the groups on the silicons", "about": "These values are gathered from the members' own records, and the series may have further members that aren't given here. A pair of members is compared in the methods that have both. The methods disagree on it if two put it in opposite orders, each by more than any stated margin, and it's otherwise too close to tell if one is within that margin. Signs are counted likewise. A percentage is null where the mean size is within the margin. Agreement between methods doesn't show that they're right.", "quantities": [{"quantity": "the threshold at 0 K of dissociative attachment, with the electron on what is lost, in eV", "methods_and_checks": ["A threshold is the least energy that an electron has to bring for the parts at rest, with no barrier or resonance calculated, and a negative one means that the step gives out energy. Single points in PySCF, in a triple-zeta basis with diffuse functions (quadruple zeta for CCSD(T)), on ωB97X-D3(BJ) structures, with a shared spin–orbit shift and, unless the value is vertical, zero-point energy. A member may never have been made. Each ion has the lowest form that any start reached. Other isomers weren't searched for, and may lie lower. Thresholds of attachment aren't checked against measurements."], "members": [{"member": "e⁻ + (SiMeCl2)2 → CH3SiCl2SiCl2 + CH3⁻", "ωB97M-V": 3.82, "PBE0-D3(BJ)": 3.77, "r²SCAN-D4": 3.64, "B2GP-PLYP-D3(BJ)": 3.79, "CCSD(T)": 3.8}, {"member": "e⁻ + Si2Me6 → SiMe2(SiMe3) + CH3⁻", "ωB97M-V": 3.76, "PBE0-D3(BJ)": 3.67, "r²SCAN-D4": 3.55, "B2GP-PLYP-D3(BJ)": 3.7, "CCSD(T)": 3.69}, {"member": "e⁻ + Si2H5(NiPr2) → SiH3SiH2N(CH(CH3)2)CHCH3 + CH3⁻", "ωB97M-V": 3.34, "PBE0-D3(BJ)": 3.32, "r²SCAN-D4": 3.14, "B2GP-PLYP-D3(BJ)": 3.34, "CCSD(T)": 3.36}], "agreement": {"margin": 0.05, "all methods": {"on_each_member's_sign": {"agree": 3, "disagree": 0}, "on_each_pair's_order": {"agree": 3, "disagree": 0}}, "PBE0-D3(BJ) against ωB97M-V": {"on_each_member's_sign": {"agree": 3, "disagree": 0}, "on_each_pair's_order": {"agree": 3, "disagree": 0}, "mean_difference": -0.0533, "mean_absolute_difference_as_percent_of_the_mean_size": 1.5, "mean_absolute_difference_in_changes_between_members_as_percent_of_their_mean_size": 14.6}, "r²SCAN-D4 against ωB97M-V": {"on_each_member's_sign": {"agree": 3, "disagree": 0}, "on_each_pair's_order": {"agree": 3, "disagree": 0}, "mean_difference": -0.197, "mean_absolute_difference_as_percent_of_the_mean_size": 5.4, "mean_absolute_difference_in_changes_between_members_as_percent_of_their_mean_size": 6.3}, "B2GP-PLYP-D3(BJ) against ωB97M-V": {"on_each_member's_sign": {"agree": 3, "disagree": 0}, "on_each_pair's_order": {"agree": 3, "disagree": 0}, "mean_difference": -0.03, "mean_absolute_difference_as_percent_of_the_mean_size": 0.8, "mean_absolute_difference_in_changes_between_members_as_percent_of_their_mean_size": 12.5}, "CCSD(T) against ωB97M-V": {"on_each_member's_sign": {"agree": 3, "disagree": 0}, "on_each_pair's_order": {"agree": 3, "disagree": 0}, "mean_difference": -0.0233, "mean_absolute_difference_as_percent_of_the_mean_size": 1.0, "mean_absolute_difference_in_changes_between_members_as_percent_of_their_mean_size": 18.7}}}, {"quantity": "the threshold at 0 K of dissociative ionisation, in eV", "methods_and_checks": ["A threshold is the least energy that an electron has to bring for the parts at rest, with no barrier or resonance calculated, and a negative one means that the step gives out energy. Single points in PySCF, in a triple-zeta basis with diffuse functions (quadruple zeta for CCSD(T)), on ωB97X-D3(BJ) structures, with a shared spin–orbit shift and, unless the value is vertical, zero-point energy. A member may never have been made. Each ion has the lowest form that any start reached. Other isomers weren't searched for, and may lie lower. The check that follows covers only the members that are marked as within it. On 16 measured thresholds of dissociative ionisation (of halomethanes, three hydrides and three carbonyls), ωB97M-V is off by a mean of 0.25 eV (2.1%), which passes the limit of 3% that was set beforehand, as do its trends."], "members": [{"member": "e⁻ + (SiMeCl2)2 → CH3SiCl2SiCl2⁺ + CH3 + 2 e⁻", "ωB97M-V": 11.05, "PBE0-D3(BJ)": 11.02, "r²SCAN-D4": 10.86, "B2GP-PLYP-D3(BJ)": 10.99, "CCSD(T)": 11.13}, {"member": "e⁻ + Si2Me6 → SiMe2(SiMe3)⁺ + CH3 + 2 e⁻", "ωB97M-V": 9.74, "PBE0-D3(BJ)": 9.7, "r²SCAN-D4": 9.59, "B2GP-PLYP-D3(BJ)": 9.69, "CCSD(T)": 9.88}, {"member": "e⁻ + Si2H5(NiPr2) → SiH3SiH2N(CH(CH3)2)CHCH3⁺ + CH3 + 2 e⁻", "ωB97M-V": 8.45, "PBE0-D3(BJ)": 8.4, "r²SCAN-D4": 8.22, "B2GP-PLYP-D3(BJ)": 8.31, "CCSD(T)": 8.47}], "agreement": {"margin": 0.05, "all methods": {"on_each_member's_sign": {"agree": 3, "disagree": 0}, "on_each_pair's_order": {"agree": 3, "disagree": 0}}, "PBE0-D3(BJ) against ωB97M-V": {"on_each_member's_sign": {"agree": 3, "disagree": 0}, "on_each_pair's_order": {"agree": 3, "disagree": 0}, "mean_difference": -0.04, "mean_absolute_difference_as_percent_of_the_mean_size": 0.4, "mean_absolute_difference_in_changes_between_members_as_percent_of_their_mean_size": 0.8}, "r²SCAN-D4 against ωB97M-V": {"on_each_member's_sign": {"agree": 3, "disagree": 0}, "on_each_pair's_order": {"agree": 3, "disagree": 0}, "mean_difference": -0.19, "mean_absolute_difference_as_percent_of_the_mean_size": 1.9, "mean_absolute_difference_in_changes_between_members_as_percent_of_their_mean_size": 3.1}, "B2GP-PLYP-D3(BJ) against ωB97M-V": {"on_each_member's_sign": {"agree": 3, "disagree": 0}, "on_each_pair's_order": {"agree": 3, "disagree": 0}, "mean_difference": -0.0833, "mean_absolute_difference_as_percent_of_the_mean_size": 0.9, "mean_absolute_difference_in_changes_between_members_as_percent_of_their_mean_size": 3.5}, "CCSD(T) against ωB97M-V": {"on_each_member's_sign": {"agree": 3, "disagree": 0}, "on_each_pair's_order": {"agree": 3, "disagree": 0}, "mean_difference": 0.08, "mean_absolute_difference_as_percent_of_the_mean_size": 0.8, "mean_absolute_difference_in_changes_between_members_as_percent_of_their_mean_size": 4.6}}}, {"quantity": "the threshold at 0 K of dissociative attachment, with the electron on what remains, in eV", "methods_and_checks": ["A threshold is the least energy that an electron has to bring for the parts at rest, with no barrier or resonance calculated, and a negative one means that the step gives out energy. Single points in PySCF, in a triple-zeta basis with diffuse functions (quadruple zeta for CCSD(T)), on ωB97X-D3(BJ) structures, with a shared spin–orbit shift and, unless the value is vertical, zero-point energy. A member may never have been made. Each ion has the lowest form that any start reached. Other isomers weren't searched for, and may lie lower. Thresholds of attachment aren't checked against measurements."], "members": [{"member": "e⁻ + (SiMeCl2)2 → CH3SiCl2SiCl2⁻ + CH3", "ωB97M-V": 0.91, "PBE0-D3(BJ)": 0.96, "r²SCAN-D4": 0.86, "B2GP-PLYP-D3(BJ)": 0.95, "CCSD(T)": 0.96}, {"member": "e⁻ + Si2Me6 → SiMe2(SiMe3)⁻ + CH3", "ωB97M-V": 2.62, "PBE0-D3(BJ)": 2.62, "r²SCAN-D4": 2.46, "B2GP-PLYP-D3(BJ)": 2.61, "CCSD(T)": 2.55}, {"member": "e⁻ + Si2H5(NiPr2) → SiH3SiH2N(CH(CH3)2)CHCH3⁻ (rearranged) + CH3", "note": "SiH3SiH2N(CH(CH3)2)CHCH3⁻ has 1 new C–Si contact at a bonding distance (1.90 Å). So this value isn't comparable with an intact ion's.", "ωB97M-V": 2.09, "PBE0-D3(BJ)": 2.13, "r²SCAN-D4": 1.94, "B2GP-PLYP-D3(BJ)": 2.18, "CCSD(T)": 2.13}], "agreement": {"margin": 0.05, "all methods": {"on_each_member's_sign": {"agree": 3, "disagree": 0}, "on_each_pair's_order": {"agree": 3, "disagree": 0}}, "PBE0-D3(BJ) against ωB97M-V": {"on_each_member's_sign": {"agree": 3, "disagree": 0}, "on_each_pair's_order": {"agree": 3, "disagree": 0}, "mean_difference": 0.03, "mean_absolute_difference_as_percent_of_the_mean_size": 1.6, "mean_absolute_difference_in_changes_between_members_as_percent_of_their_mean_size": 2.9}, "r²SCAN-D4 against ωB97M-V": {"on_each_member's_sign": {"agree": 3, "disagree": 0}, "on_each_pair's_order": {"agree": 3, "disagree": 0}, "mean_difference": -0.12, "mean_absolute_difference_as_percent_of_the_mean_size": 6.4, "mean_absolute_difference_in_changes_between_members_as_percent_of_their_mean_size": 6.4}, "B2GP-PLYP-D3(BJ) against ωB97M-V": {"on_each_member's_sign": {"agree": 3, "disagree": 0}, "on_each_pair's_order": {"agree": 3, "disagree": 0}, "mean_difference": 0.04, "mean_absolute_difference_as_percent_of_the_mean_size": 2.5, "mean_absolute_difference_in_changes_between_members_as_percent_of_their_mean_size": 5.8}, "CCSD(T) against ωB97M-V": {"on_each_member's_sign": {"agree": 3, "disagree": 0}, "on_each_pair's_order": {"agree": 3, "disagree": 0}, "mean_difference": 0.00667, "mean_absolute_difference_as_percent_of_the_mean_size": 2.8, "mean_absolute_difference_in_changes_between_members_as_percent_of_their_mean_size": 7.0}}}]}